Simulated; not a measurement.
{"formula": "Ta3SeI7", "space_group": "P6_3mc", "property": "electric field gradients and quadrupole couplings", "method": {"name": "r²SCAN+rVV10", "program": "dft", "known_error": "In our tests on 74 crystals, 83 quadrupole couplings of various elements lay typically 10% from the measured ones, and within 25% four times in five, though small ones can be far off."}, "notes": ["The gradients are for atoms at rest. Vzz is the tensor's principal value of largest size. A coupling is the size of eQVzz/h, for the isotope's tabulated quadrupole moment Q (Stone, IAEA, INDC(NDS)-0833, 2021). A site's number counts its element's sites in the structure's order.", "Spin–orbit coupling is left out, which can move the gradients at and beside Ta and I. In our tests it moved some heavy elements' by next to nothing, and Bi's in Bi₂Se₃ by over half."], "caution": "Some of these results are doubtful; see the notes after them.", "structure": {"cell": {"a": 7.578, "c": 13.689}, "sites": [["Ta", "6c", 0.1292, 0.8708, 0], ["Se", "2a", 0, 0, 0.1374], ["I", "2b", "1/3", "2/3", 0.8946], ["I", "6c", 0.169, 0.831, 0.3646], ["I", "6c", 0.4975, 0.5025, 0.613]], "relaxed_in": "r²SCAN+rVV10", "starting_structure": "a calculated one from the Materials Project"}, "values": {"sites": {"Ta": {"Vzz_1e21_V_per_m2": -19.6, "asymmetry": 0.05, "isotope": "181Ta", "quadrupole_coupling_size_MHz": 1503, "highest_NQR_line_MHz": 322}, "Se": {"Vzz_1e21_V_per_m2": -0.99, "asymmetry": 0.0}, "I1": {"Vzz_1e21_V_per_m2": -18.7, "asymmetry": 0.0, "Vzz_axis": "along c", "isotope": "127I", "quadrupole_coupling_size_MHz": 311, "highest_NQR_line_MHz": 93.3}, "I2": {"Vzz_1e21_V_per_m2": -21.3, "asymmetry": 0.7, "Vzz_axis": "at 89° to its shortest bond (to Ta)", "isotope": "127I", "quadrupole_coupling_size_MHz": 354, "highest_NQR_line_MHz": 98.3}, "I3": {"Vzz_1e21_V_per_m2": -30.4, "asymmetry": 0.94, "Vzz_axis": "at 86° to its shortest bond (to Ta)", "isotope": "127I", "quadrupole_coupling_size_MHz": 506, "highest_NQR_line_MHz": 135}}}, "ground_state": {"method": "r²SCAN+rVV10", "program": "dft", "energy_above_hull_meV_per_atom": 0, "magnetic_order": "none"}, "notes_on_the_results": {"notes": ["By Löwdin's projections, I1's p orbital along the axis of Vzz holds 1.83 electrons, and the two across it 1.71 each on average; I2's p orbital along the axis of Vzz holds 1.78 electrons, and the two across it 1.63 each on average; I3's p orbital along the axis of Vzz holds 1.87 electrons, and the two across it 1.69 each on average. These counts move charge from anions to cations, so they compare only between sites with like neighbours, and to about 0.03 electron. In our tests an imbalance of under 0.2 electron followed the gradient poorly.", "Where the asymmetry is near 1, Vzz's sign and axis say little.", "The remaining notes are on the crystal's structure and ground state.", "At its size, the gap in r²SCAN+rVV10 is typically 20 to 40% too narrow, by our tests, and can be under half the real one."]}, "run_times": {"this_property": ["r²SCAN+rVV10 single point with electric field gradients (22 atoms, 75 k-points): 20 s on 16 vCPUs (AMD EPYC).", "r²SCAN+rVV10 single point (22 atoms, 75 k-points): 35 s on 16 vCPUs (AMD EPYC).", "Together these used 15 vCPU-minutes."]}}